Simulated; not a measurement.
{"formula": "Pt2Cu5Ge", "space_group": "Pbam", "property": "electric field gradients and quadrupole couplings", "method": {"name": "r²SCAN", "program": "dft", "known_error": "These runs use's own PAW data, which differ from the ground state's."}, "notes": ["The gradients are for atoms at rest. Vzz is the tensor's principal value of largest size. A coupling is the size of eQVzz/h, for the isotope's tabulated quadrupole moment Q (Stone, IAEA, INDC(NDS)-0833, 2021). A site's number counts its element's sites in the structure's order.", "Spin–orbit coupling is left out, which can move the gradients at and beside Pt. In our tests it moved some heavy elements' by next to nothing, and Bi's in Bi₂Se₃ by over half.", "We haven't compared a gradient at Pt with measurement, so the known error doesn't cover it."], "caution": "Some of these results are doubtful; see the notes after them.", "structure": {"cell": {"a": 5.286, "b": 10.535, "c": 3.704}, "sites": [["Pt", "4g", 0.2254, 0.3805, 0], ["Cu", "2b", 0, 0, 0.5], ["Cu", "4g", 0.2193, 0.1328, 0], ["Cu", "4h", 0.0287, 0.7514, 0.5], ["Ge", "2d", 0, 0.5, 0.5]], "relaxed_in": "r²SCAN", "starting_structure": "a calculated one from the Alexandria database"}, "values": {"sites": {"Pt": {"Vzz_1e21_V_per_m2": -10.1, "asymmetry": 0.4, "Vzz_axis": "at 90° to its shortest bond (to Ge)"}, "Cu1": {"Vzz_1e21_V_per_m2": 4.26, "asymmetry": 0.47, "isotope": "63Cu", "quadrupole_coupling_size_MHz": 22.6, "highest_NQR_line_MHz": 11.7}, "Cu2": {"Vzz_1e21_V_per_m2": 3.28, "asymmetry": 0.67, "isotope": "63Cu", "quadrupole_coupling_size_MHz": 17.5, "highest_NQR_line_MHz": 9.37}, "Cu3": {"Vzz_1e21_V_per_m2": 2.78, "asymmetry": 0.47, "isotope": "63Cu", "quadrupole_coupling_size_MHz": 14.8, "highest_NQR_line_MHz": 7.65}, "Ge": {"Vzz_1e21_V_per_m2": 7.38, "asymmetry": 0.16, "isotope": "73Ge", "quadrupole_coupling_size_MHz": 35.0, "highest_NQR_line_MHz": 5.82}}}, "ground_state": {"method": "r²SCAN", "program": "dft", "energy_above_hull_meV_per_atom": 15, "magnetic_order": "none"}, "notes_on_the_results": {"notes": ["By Löwdin's projections in the DFT code, Pt's d orbitals hold 9.16 electrons, and dxy + dx²−y² − (dxz + dyz)/2 − dz² is −0.09, with z along the axis of Vzz. These counts move charge from anions to cations, so they compare only between sites with like neighbours, and to about 0.03 electron. A positive imbalance makes Vzz more positive, but uneven p orbitals, which aren't counted, often outweigh it.", "The gradient at Pt is what is left of large parts that cancel.", "At Cu1, Cu2, Cu3 and Ge, a coarser mesh of k-points may change the gradient by up to a quarter, or by 0.04 × 10²¹ V/m² where it is small."]}, "run_times": {"this_property": ["r²SCAN single point with electric field gradients (16 atoms, 900 k-points): 2.0 min on 4 vCPUs (Intel Xeon).", "r²SCAN single point with electric field gradients on a coarser k-mesh as a check (16 atoms, 420 k-points): 1.8 min on 4 vCPUs (Intel Xeon).", "r²SCAN single point (16 atoms, 420 k-points): 36 s on 16 vCPUs (Intel Xeon).", "Together these used 25 vCPU-minutes."]}}